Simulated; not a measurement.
{"formula": "ScMgAu2", "space_group": "Fm-3m", "property": "Bader charges", "method": {"name": "r²SCAN, with Bader's analysis of the density", "program": "our DFT code", "known_error": "In our tests on over 100 crystals, our DFT code's and VASP's mean charges of an element differed by 0.01 e in the median, and by about 0.3 e at most, in perchlorates, where our DFT code's match a calculation with all the electrons."}, "notes": ["A Bader charge is not an oxidation state: in a salt it's usually smaller, and in an alloy it also counts how the atoms share the space.", "Our own script averages the atoms' charges, and gives any maximum of the density on a bond between two like atoms of a non-metal or metalloid to those atoms.", "Electrons between the atoms, as in an electride, count as an atom's unless the density has a maximum there.", "The values leave out spin–orbit coupling."], "values": {"mean_charges_e": {"Sc": 1.66, "Mg": 1.6, "Au": -1.63}, "mean_basin_volumes_Å3": {"Sc": 10.7, "Mg": 5.9, "Au": 28.5}}, "structure": {"cell": {"a": 6.649}, "sites": [["Sc", "4a", 0, 0, 0], ["Mg", "4b", 0.5, 0.5, 0.5], ["Au", "8c", 0.25, 0.25, 0.25]], "relaxed_in": "r²SCAN", "starting_structure": "a calculated one from the Materials Project"}, "ground_state": {"method": "r²SCAN", "program": "our DFT code", "energy_above_hull_meV_per_atom": 0, "magnetic_order": "none"}, "run_times": {"this_property": ["Our DFT code, r²SCAN single point with Bader charges (4 atoms, 14×14×14 k-mesh): 9 s on 4 vCPUs (AMD EPYC)."]}}